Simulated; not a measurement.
{"formula": "TiFe4Si3", "space_group": "P4/mmm", "property": "relaxed structure and formation energy", "method": {"name": "r²SCAN", "program": "dft", "known_error": "On alloys and other crystals with few anions or none in our tests, it missed measured formation enthalpies by 0.05 eV per atom and volumes by 1.5% on average. Its competing phases and elements may have used one too. Put on one zero, their energies agreed within 0.13 meV per atom in nine of ten, but about one magnetic run in fifty ended in another state."}, "notes": ["A learned potential took the relaxation's first steps, and DFT finished it. No distortion of lower symmetry was looked for, except any that an order of spins or orbitals brings, so the crystal may be unstable against one.", "The hull is built from a list of measured and predicted phases of these elements, in the same method. Most of those were relaxed by a learned potential and then loosely by DFT, which in a few left the potential's cell as it was.", "In our tests the cohesive energies of 22 transition metals missed by 0.4 eV per atom on average, and a compound carries its elements' errors in proportion.", "A label such as Si1 counts that element's sites, in the structure's order.", "The formation energy is relative to ω-Ti (lower in r²SCAN than its usual form), ferromagnetic bcc Fe and diamond Si.", "Our list of phases has no other structure of this formula, so none was compared.", "r²SCAN puts the magnetic metals Cr, Fe and Co too low in energy beside many of their compounds, so one that has been made can seem unstable, most of all where that element is among its competing phases. In our tests, the formation energies of CoSb, Co₂P, Zr₂Co, HfCo₂, FeGe, FeSi and Cr₃Si lay about 0.1 to 0.2 eV per atom above measured ones, but those of Pt's alloys with Cr or Fe (CrPt₃, FePt, FePt₃ and Fe₃Pt) lay about as far below.", "In an intermetallic compound, boride, carbide or silicide of a transition metal, the gap in r²SCAN can be too wide as well as too narrow."], "caution": "Some of these results are doubtful; see the notes after them.", "structure": {"cell": {"a": 3.924, "c": 5.552}, "sites": [["Ti", "1a", 0, 0, 0], ["Fe", "4i", 0, 0.5, 0.2594], ["Si", "1b", 0, 0, 0.5], ["Si", "1c", 0.5, 0.5, 0], ["Si", "1d", 0.5, 0.5, 0.5]], "relaxed_in": "r²SCAN", "before_relaxation": {"source": "a guess, made by putting other elements into another crystal's structure, and relaxing or resizing it with learned potentials", "space_group": "P4/mmm", "cell": {"a": 3.924, "c": 5.569}, "sites": [["Ti", "1a", 0, 0, 0], ["Fe", "4i", 0, 0.5, 0.2591], ["Si", "1b", 0, 0, 0.5], ["Si", "1c", 0.5, 0.5, 0], ["Si", "1d", 0.5, 0.5, 0.5]]}}, "values": {"formation_energy_eV_per_atom": -0.414, "energy_above_hull_meV_per_atom": 0, "cohesive_energy_eV_per_atom": 5.08, "band_gap_eV": 0.17, "gap_is_direct": false, "least_direct_gap_eV": 0.19, "density_g_per_cm3": 6.9, "volume_Å3_per_atom": 10.69, "magnetic_order": "none", "dimensions_of_bonding": 3, "is_polar": false, "nearest_neighbours_Å": {"Fe–Si": 2.37, "Ti–Fe": 2.43}, "neighbours": {"Ti": "8 Fe at 2.43 Å and 6 Si (4 at 2.77 and 2 at 2.78 Å)", "Fe": "6 Si (4 at 2.37 and 2 at 2.43 Å), 2 Ti at 2.43 Å and 6 Fe (1 at 2.67, 4 at 2.77 and 1 at 2.88 Å)", "Si1": "8 Fe at 2.37 Å, 4 Si at 2.77 Å and 2 Ti at 2.78 Å", "Si2": "8 Fe at 2.43 Å, 4 Ti at 2.77 Å and 2 Si at 2.78 Å", "Si3": "8 Fe at 2.37 Å and 6 Si (4 at 2.77 and 2 at 2.78 Å)"}, "shortest_distances_of_other_pairs_Å": {"Ti–Ti": 3.92}, "lowest_mixture_of_other_formulas": [{"formula": "TiFe2Si2", "space_group": "Pbcm", "share_of_atoms": 0.5, "formation_energy_eV_per_atom": -0.51, "structure_is_by_analogy": true}, {"formula": "TiFe6Si5", "space_group": "Immm", "share_of_atoms": 0.3, "formation_energy_eV_per_atom": -0.369, "structure_is_by_analogy": true}, {"formula": "Fe3Si", "space_group": "Pm-3n", "share_of_atoms": 0.2, "formation_energy_eV_per_atom": -0.217, "structure_is_from": "our own calculations"}], "energy_above_that_mixture_meV_per_atom": -5}, "notes_on_the_results": {"notes": ["With a gap as narrow as this crystal's, r²SCAN can put the wrong valley lowest, as it does in Ge.", "The Fe₃Si in the mixture lies 15 meV per atom below a measured form, which is in space group Fm-3m (COD 9015475).", "The relaxed crystal is itself among the listed phases, one built by analogy with a form of Fe₄AlSi₃.", "No lower state came from starting with parallel or opposed spins.", "The band gap is indirect, from Z to Γ. The least direct gap lies at Z."]}, "run_times": {"relaxation_and_ground_state": ["The learned potential PET-OMat, first guess at the structure, which DFT may not use (8 atoms): 8 s on 4 vCPUs (AMD EPYC).", "r²SCAN single point, 19 runs: from 5 s (8 atoms, 200 k-points, light settings) to 23 s (16 atoms, 96 k-points, spin-polarised, light settings) on 4 vCPUs (AMD EPYC), summing to 3.9 min.", "r²SCAN relaxation, 3 runs (8 atoms): from 10 s (216 k-points, 6 steps) to 38 s (245 k-points, spin-polarised, 8 steps) on 4 vCPUs (AMD EPYC), summing to 74 s.", "r²SCAN single point, 2 runs (8 atoms, spin-polarised, light settings): 27 s (360 k-points) and 30 s (392 k-points) on 4 vCPUs (AMD EPYC).", "r²SCAN single point with band energies, 3 runs (8 atoms, 256 k-points): from 5 s (bands at 8 k-points) to 15 s (bands at 149 k-points) on 4 vCPUs (AMD EPYC), summing to 26 s.", "Together these used 27 vCPU-minutes."]}}